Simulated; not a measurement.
{"formula": "SrAl2Sb2O7", "space_group": "R32", "property": "elastic stiffness", "method": {"name": "r²SCAN, from the stresses under strains of about 1% with the atoms relaxed, at 0 K", "program": "dft", "known_error": "In our tests of r²SCAN on semiconductors and insulators without moments, the bulk modulus was typically 6% from the measured one (167 crystals), and the shear modulus 4%, mostly too high (57)."}, "notes": ["The constants are the independent ones, in Voigt's notation, with x along a and y in the plane of a and b.", "The first three moduli are a polycrystal's, as Hill's means of Reuss's and Voigt's bounds, and they give the sound speeds and the Debye temperature. The hydrostatic bulk modulus is a single crystal's, in the limit of zero pressure. The minimum conductivity is Cahill's estimate of what vibrations alone would carry in the same solid fully disordered, at high temperature, and isn't the crystal's.", "An elastically stable crystal can still have unstable vibrations.", "The values leave out spin–orbit coupling.", "The remaining notes are on the crystal's structure and ground state.", "The gap in r²SCAN is typically 20 to 30% too narrow, by our tests."], "structure": {"cell": {"a": 5.36, "c": 23.355}, "sites": [["Sr", "3a", 0, 0, 0], ["Al", "6c", 0, 0, 0.4263], ["Sb", "6c", 0, 0, 0.2214], ["O", "3b", 0, 0, 0.5], ["O", "18f", -0.0002, 0.613, 0.0672]], "relaxed_in": "r²SCAN", "starting_structure": "a calculated one, made by putting other elements into a structure from the Materials Project or the Crystallography Open Database and relaxing it with the learned potential PET-OMat"}, "values": {"bulk_modulus_GPa": 64.8, "shear_modulus_GPa": 27.5, "young_modulus_GPa": 72.2, "poisson_ratio": 0.31, "elastically_stable": true, "elastic_constants_GPa": {"C11": 130, "C12": 63.3, "C13": 27.7, "C33": 101, "C44": 17.5, "C14": 2.5}, "density_g_per_cm3": 4.26, "hydrostatic_bulk_modulus_GPa": 63.1, "bulk_modulus_bounds_GPa": [63.1, 66.4], "shear_modulus_bounds_GPa": [25.2, 29.7], "universal_anisotropy_index": 0.96, "bulk_over_shear_modulus": 2.36, "young_moduli_along_x_y_z_GPa": [95.8, 95.8, 93.0], "linear_compressibilities_along_x_y_z_per_TPa": [4.08, 4.08, 7.66], "longitudinal_sound_speed_km_per_s": 4.88, "transverse_sound_speed_km_per_s": 2.54, "mean_sound_speed_km_per_s": 2.84, "debye_temperature_K": 335, "minimum_lattice_thermal_conductivity_W_per_m_K": 0.87}, "ground_state": {"method": "r²SCAN", "program": "dft", "energy_above_hull_meV_per_atom": 25, "magnetic_order": "none"}, "run_times": {"this_property": ["r²SCAN relaxation in a fixed cell for the elastic constants, 5 runs (12 atoms, 108 k-points): from 7 s (1 step) to 41 s (5 steps) on 4 vCPUs, summing to 2.1 min."]}}